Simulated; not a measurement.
{"formula": "LiNd6O4(BO3)3F2", "space_group": "C2/c", "property": "Bader charges", "method": {"name": "r²SCAN, with Bader's analysis of the density", "program": "our DFT code", "known_error": "In our tests on ten compounds of lanthanides with 4f in the core, our DFT code's charge on the lanthanide was 0.03 to 0.08 e higher than VASP's, and no other element's differed by more."}, "notes": ["Sites are numbered by element in the order of the structure's list, and are given only where an element's atoms differ by 0.05 e or more.", "A Bader charge is not an oxidation state: in a salt it's usually smaller, and in an alloy it also counts how the atoms share the space.", "Our own script averages the atoms' charges, and gives any maximum of the density on a bond between two like atoms of a non-metal or metalloid to those atoms.", "The remaining notes are on the crystal's structure and ground state.", "Nd is calculated as trivalent, with its 4f electrons held in the core, so their moment and levels are left out. Its PAW file is pslibrary's, regenerated with an added f projector that was set by agreement with VASP.", "The gap in r²SCAN is usually too narrow, but the 4f levels that are left out, above all Pr's and Tb's, can really lie inside a wide gap, and make the real one narrower still."], "values": {"mean_charges_e": {"Li": 0.9, "Nd": 2.26, "B": 2.41, "O": -1.54, "F": -0.84}, "charges_of_unlike_sites_e": {"O1": -1.57, "O2": -1.6, "O3": -1.6, "O4": -1.44, "O5": -1.59, "O6": -1.57, "O7": -1.43}, "mean_basin_volumes_Å3": {"Li": 3.1, "Nd": 16.5, "B": 1.5, "O": 15.1, "F": 13.4}}, "structure": {"cell": {"a": 12.135, "b": 6.966, "c": 16.102, "beta": 104.74}, "sites": [["Li", "4e", 0, 0.0729, 0.25], ["Nd", "8f", 0.0485, 0.4275, 0.4007], ["Nd", "8f", 0.1359, 0.1003, 0.6128], ["Nd", "8f", 0.2173, 0.0846, 0.9057], ["B", "4e", 0, 0.7156, 0.25], ["B", "8f", 0.1778, 0.2623, 0.2491], ["O", "4e", 0, 0.5214, 0.25], ["O", "8f", 0.0236, 0.1843, 0.8271], ["O", "8f", 0.0952, 0.1981, 0.1796], ["O", "8f", 0.1047, 0.4216, 0.5595], ["O", "8f", 0.17, 0.2266, 0.3326], ["O", "8f", 0.229, 0.1406, 0.7607], ["O", "8f", 0.2307, 0.4157, 0.9388], ["F", "8f", 0.0682, 0.0861, 0.4566]], "relaxed_in": "r²SCAN", "starting_structure": "a calculated one from the Materials Project"}, "ground_state": {"method": "r²SCAN", "program": "our DFT code", "energy_above_hull_meV_per_atom": 0, "magnetic_order_without_4f_moments": "none"}, "run_times": {"this_property": ["Our DFT code, r²SCAN single point with Bader charges (50 atoms, 72 k-points): 48 s on 16 vCPUs (AMD EPYC)."]}}